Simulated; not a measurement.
{"series": "The residual resistivity of nitrides with Cu on sites of the other element, about 3 for each 100 of all the crystal's sites", "what_changes": "the host", "about": "These values are gathered from the members' own records, and the series may have further members that aren't given here. A pair of members is compared in the methods that have both. The methods disagree on it if two put it in opposite orders, each by more than any stated margin, and it's otherwise too close to tell if one is within that margin. Signs are counted likewise. A percentage is null where the mean size is within the margin. Agreement between methods doesn't show that they're right.", "quantities": [{"quantity": "the residual resistivity, in µΩ·cm", "methods_and_checks": ["The Kubo–Greenwood formula on plane-wave DFT in VASP, with our own extrapolation from an added scattering rate η to none, in three random supercells of about 200 sites, with their atoms at rest after relaxations by a learned potential and then PBEsol. The cells' scatter leaves a value unsure by several per cent or more, in all the methods alike, so close members' order is unsure. We didn't calculate whether a crystal would hold so much disorder. We compared about 680 of our results with about 3 defects for each 100 sites, in PBEsol, with the dilute limit by another method and program, which they needn't match exactly. In hosts with ample carriers, about 530 defects with no spin gave a median of 0.99 times that limit, with four fifths between 0.78 and 1.22 times, and all between 0.3 and 2.5. Another 70 weak scatterers, whose limit is under 5 µΩ·cm, gave 0.8 to 2.3 times, and 34 that were run with spin 0.2 to 1.9. In semimetals and other hosts with few carriers, 46 gave 0.1 to 3.3 times. That leaves out the cases that we call unresolved and ten whose guests lay in another place, and no larger amount was compared. The functionals share these errors, so their spread is no bound on them. This method narrowly passed its lab check on crystals. r²SCAN (or PBEsol, for three with moments) was off by a factor of 1.32 on average, where our limit for passing is 1.35, against the measured residual resistivities of 21 crystals with 2 to 26% of vacancies or solutes. It gave 0.6 to 1.3 times the measured value, but 3.5 times for one nitride whose perfect crystal is unstable. It put in the right order all ten pairs that differ only in amount, and whose measured values differ by over 20%. None had interstitials or exchanged atoms, and none was of NiAl, TiN, Ru, Mo, Rh or Ir."], "members": [{"member": "HfN (rock salt), with 2.9 for each 100 of all its sites, which is 6% of its Hf sites", "note": "In PBEsol and LDA the cells differ so much that the value is over 15% unsure.", "r²SCAN": 15.1, "PBEsol": 14.6, "LDA": 14.6}, {"member": "Ta2N (anti-CdI2 type), with 3.0 for each 100 of all its sites, which is 5% of its Ta sites", "r²SCAN": 51.0, "PBEsol": 52.5, "LDA": 52.8}, {"member": "TiN (rock salt), with 2.9 for each 100 of all its sites, which is 6% of its Ti sites", "r²SCAN": 22.2, "PBEsol": 22.5, "LDA": 22.7}, {"member": "ZrN (rock salt), with 2.9 for each 100 of all its sites, which is 6% of its Zr sites", "r²SCAN": 15.3, "PBEsol": 15.1, "LDA": 15.0}], "agreement": {"margin": 2.0, "all methods": {"on_each_member's_sign": {"agree": 4, "disagree": 0}, "on_each_pair's_order": {"agree": 5, "disagree": 0, "too_close_to_tell": 1}}, "PBEsol against r²SCAN": {"on_each_member's_sign": {"agree": 4, "disagree": 0}, "on_each_pair's_order": {"agree": 5, "disagree": 0, "too_close_to_tell": 1}, "mean_difference": 0.275, "mean_absolute_difference_as_percent_of_the_mean_size": 2.4, "mean_absolute_difference_in_changes_between_members_as_percent_of_their_mean_size": 5.7}, "LDA against r²SCAN": {"on_each_member's_sign": {"agree": 4, "disagree": 0}, "on_each_pair's_order": {"agree": 5, "disagree": 0, "too_close_to_tell": 1}, "mean_difference": 0.375, "mean_absolute_difference_as_percent_of_the_mean_size": 3.0, "mean_absolute_difference_in_changes_between_members_as_percent_of_their_mean_size": 6.7}}}]}